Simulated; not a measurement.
{"conductor": "Ru (hcp)", "boundary": "(20-21)[1-210] symmetric tilt boundary", "disorientation_deg": 31, "guest": "S", "series": ["The resistance that guests add to the (20-21)[1-210] symmetric tilt boundary of Ru (hcp)", "The resistance that S adds to conductors' grain boundaries"], "method": "Landauer transmission at zero bias between two semi-infinite perfect crystals, from plane-wave PAW DFT in our DFT code, in r²SCAN, PBEsol and LAK (the meta-GGA of Lebeda, Aschebrock and Kümmel), all on one structure. The junction's potential comes from a slab of 86 atoms, with about 15 Å or more of each crystal, k-points that span 38 Å or more, a Gaussian smearing of 0.1 eV and no search for lower electronic states. Each crystal's potential comes from a bulk run of its own. The plane waves fade out smoothly around 450 eV in r²SCAN, 360 eV in PBEsol and 570 eV in LAK. The conductance per area, G, is averaged over the electrons' energies at 300 K, with the atoms at rest, and is summed over 1,059 inequivalent k-points in r²SCAN, which the program refined. With G₁ and G₂ the perfect crystals' ballistic conductances, the specific resistance is 1/G − (1/G₁ + 1/G₂)/2, a formula that takes the arriving electrons' directions to be randomised. 1 fΩ m² is 10⁻¹⁵ Ω m². Those sizes and methods are of the cell with 4.18 guests per nm². The clean boundary has the same cutoffs, in its own repeat.", "structure_found_by": "The clean boundary is flat, ordered and at 0 K. 1,447 trials on interatomic potentials, ranked by the learned potential PET-MAD, proposed its forms. r²SCAN relaxed the best in a periodic bicrystal, whose boundaries are about 13 Å apart, and this is the lowest that ended soundly, or the simplest that ties with it. It was then set between two perfect crystals at r²SCAN's lattice, which were held at the offset of that bicrystal's grains, and r²SCAN relaxed the 19 Å between them again, in a slab with about 7 Å or more of each. At 1.39 guests per nm², a learned potential proposed the guest's sites, r²SCAN relaxed 7 of them, and the lowest sound one was taken. Each denser cell starts from that site in a smaller repeat, with no new search, so it needn't be the lowest form at its coverage, and whether it would form wasn't calculated. Every cell was relaxed as a bicrystal with guests at one of its two boundaries, whose grains could part and slide, and then between perfect crystals as the clean one was. The guests are an ordered array, and not a random one. The dilute guest had no moment over 0.1 μB, so no cell has spin.", "tests": "On 15 ordered grain boundaries in 11 conductors, 25 Å of each crystal in the slab changed the resistance by at most 0.5%. Relaxing a region about 10 Å thicker around each of those boundaries changed its resistance by at most 2%. As a second code, SIESTA with TBtrans repeated 200 of our smaller ordered boundaries in PBEsol, on the same structures and by the same formula. Of those, 95 had a guest, and 183 were drawn at random. It gave no result on 2 more. Our DFT code's whole resistance differed from SIESTA's by a median 1.3%, and by at most 20%. In seven null tests, in which the guest was the host's own atom in a shaken supercell, the resistance came within 1.5% of the clean boundary's, and our margin for a real change is twice that. Without the refined run, what the guests add in the main method moved by a median 0.2% of the clean boundary's resistance, and by at most 3%, in 51 cells of 19 cases. A null test at copper's coherent twin was then 3.6% off, so without that run the margin is 7% at a boundary that reflects under a tenth.", "lab_check": "We found no usable measurement of what a known amount of an impurity adds to a boundary's resistance. On elemental metals' clean boundaries this method missed its lab check, as in earlier studies, since real polycrystals resisted up to several times as much.", "the_dilute_site": {"about": "In r²SCAN, PBEsol and RPBE, on r²SCAN's structures, scaled to each method's lattice, at a fixed length and at 0 K. A negative energy favours the boundary over the guest's lowest site in the bulk. In 20 tests, twice the area moved such an energy by about 0.04 eV on average (3 to 6% of the mean size), and by 0.2 eV at most. The lab check above isn't of these energies.", "sort": "in place of Ru", "distance_from_the_boundary's_plane_A": 1.37, "segregation_energy_eV": {"r²SCAN": -1.59, "PBEsol": -1.59, "RPBE": -1.43}}, "by_coverage": [{"guests_per_nm2": 1.39, "guests'_spacing_along_their_rows_and_between_those_A": [8.1, 8.9], "doubts": ["Some of these results are doubtful; see the notes after them."], "results": {"r²SCAN": {"specific_resistance_fOhm_m2": 0.527, "conductance_per_fOhm_m2": 0.8385, "perfect_crystal's_ballistic_conductance_per_fOhm_m2": 1.5, "percent_of_channels_reflected": 44.2, "program's_estimate_of_the_k_sum's_error_in_the_conductance_percent": 0.8}, "PBEsol": {"specific_resistance_fOhm_m2": 0.53, "conductance_per_fOhm_m2": 0.8343, "perfect_crystal's_ballistic_conductance_per_fOhm_m2": 1.5, "percent_of_channels_reflected": 44.2, "program's_estimate_of_the_k_sum's_error_in_the_conductance_percent": 0.9}, "LAK": {"specific_resistance_fOhm_m2": 0.53, "conductance_per_fOhm_m2": 0.8378, "perfect_crystal's_ballistic_conductance_per_fOhm_m2": 1.51, "percent_of_channels_reflected": 44.4, "program's_estimate_of_the_k_sum's_error_in_the_conductance_percent": 0.8}}, "clean_boundary's_specific_resistance_fOhm_m2": {"r²SCAN": 0.466, "PBEsol": 0.472, "LAK": 0.466}, "added_resistance_fOhm_m2": {"r²SCAN": 0.061, "PBEsol": 0.058, "LAK": 0.064}, "added_as_percent_of_the_clean": {"r²SCAN": 13, "PBEsol": 12, "LAK": 14}, "agreement": "All 3 methods with a value have it raise the resistance, by 12% to 14%.", "in_r²SCAN": {"guest's_neighbours_within_1.25_times_its_shortest_bonds_A": {"Ru": [2.4, 2.4, 2.4, 2.47, 2.47, 2.7, 2.7, 2.81, 2.81]}, "widening_over_the_clean_boundary_A": -0.02, "grains'_slide_from_the_start_A": 0.02, "largest_change_in_a_distance_under_3.5_A_from_the_start_A": 0.01, "guest's_Bader_charge_e": -0.63}, "notes_on_the_results": {"doubts": ["In r²SCAN and PBEsol and LAK this cell or the clean one lacks the second, refined self-consistent run, so their difference is less sure.", "In the transmission's longer slab r²SCAN leaves a force of 0.17 eV/Å on a relaxed atom."]}}, {"guests_per_nm2": 4.18, "guests'_spacing_along_their_rows_and_between_those_A": [2.7, 8.8], "doubts": ["Some of these results are doubtful; see the notes after them."], "results": {"r²SCAN": {"specific_resistance_fOhm_m2": 0.699, "conductance_per_fOhm_m2": 0.7327, "perfect_crystal's_ballistic_conductance_per_fOhm_m2": 1.5, "percent_of_channels_reflected": 51.2, "program's_estimate_of_the_k_sum's_error_in_the_conductance_percent": 0.8}, "PBEsol": {"specific_resistance_fOhm_m2": 0.699, "conductance_per_fOhm_m2": 0.7313, "perfect_crystal's_ballistic_conductance_per_fOhm_m2": 1.5, "percent_of_channels_reflected": 51.1, "program's_estimate_of_the_k_sum's_error_in_the_conductance_percent": 0.8}, "LAK": {"specific_resistance_fOhm_m2": 0.704, "conductance_per_fOhm_m2": 0.7305, "perfect_crystal's_ballistic_conductance_per_fOhm_m2": 1.5, "percent_of_channels_reflected": 51.4, "program's_estimate_of_the_k_sum's_error_in_the_conductance_percent": 0.8}}, "clean_boundary's_specific_resistance_fOhm_m2": {"r²SCAN": 0.466, "PBEsol": 0.472, "LAK": 0.466}, "added_resistance_fOhm_m2": {"r²SCAN": 0.233, "PBEsol": 0.227, "LAK": 0.237}, "added_as_percent_of_the_clean": {"r²SCAN": 50, "PBEsol": 48, "LAK": 51}, "agreement": "All 3 methods with a value have it raise the resistance, by 48% to 51%.", "in_r²SCAN": {"guest's_neighbours_within_1.25_times_its_shortest_bonds_A": {"Ru": [2.37, 2.42, 2.42, 2.47, 2.47, 2.65, 2.65], "S": [2.7, 2.7]}, "widening_over_the_clean_boundary_A": -0.09, "grains'_slide_from_the_start_A": 0.08, "largest_change_in_a_distance_under_3.5_A_from_the_start_A": 0.11, "guest's_Bader_charge_e": -0.54}, "notes_on_the_results": {"doubts": ["In r²SCAN and PBEsol and LAK this cell or the clean one lacks the second, refined self-consistent run, so their difference is less sure.", "In the transmission's longer slab r²SCAN leaves a force of 0.16 eV/Å on a relaxed atom."]}}], "the_boundary": {"about": "In r²SCAN, for the clean boundary in the periodic bicrystal. A bond joins atoms within 3.24 Å. An atom is disturbed if its neighbours lie, as a root mean square, over a tenth of the shortest bond from their places in either grain.", "lattice_constants_A": [2.704, 2.704, 4.262], "energy_J_m2": 1.03, "excess_volume_A3_per_A2": 0.12, "repeat's_area_A2": 23.9, "the_boundary's_plane_is": "a mirror", "disturbed_atoms_per_nm2": 25.1, "net_bonds_missing_per_nm2": 12.5, "shortest_distances_A": {"bicrystal": {"Ru–Ru": 2.35}, "bulk": {"Ru–Ru": 2.64}}}, "structure_at_4.18_guests_per_nm2": {"guest's_place_among_the_atoms_between_counted_from_0": 14, "repeat_in_the_plane_A": [[2.7041, 0.0, 0.0], [-1.352, 8.8405, 0.0]], "lower_crystal": {"fills_the_heights_below_A": 2.881, "vectors_A": [[-2.7041, 0.0, 0.0], [-1.3521, -8.8405, 0.0], [0.0, -4.1101, 1.1291]], "atoms_A": [["Ru", 1.352, 1.232, 6.738], ["Ru", 2.704, -0.616, 8.055]]}, "atoms_between_A": [["Ru", 0.0, 4.721, 3.36], ["Ru", 1.352, 6.981, 3.543], ["Ru", 0.0, 0.613, 4.475], ["Ru", 1.352, 2.874, 4.67], ["Ru", 1.352, 5.352, 5.616], ["Ru", 0.0, 7.612, 5.797], ["Ru", 1.352, 1.219, 6.735], ["Ru", 0.0, 3.496, 6.922], ["Ru", 0.0, 5.995, 7.857], ["Ru", 1.352, 8.228, 8.073], ["Ru", 0.0, 1.852, 9.0], ["Ru", 1.352, 4.145, 9.12], ["Ru", 1.352, 6.599, 10.256], ["Ru", 0.0, 8.8, 10.33], ["S", 0.0, 4.499, 11.152], ["Ru", 1.352, 2.496, 11.174], ["Ru", 0.0, 0.696, 12.511], ["Ru", 0.0, 7.298, 12.516], ["Ru", 0.0, 4.826, 13.502], ["Ru", 1.352, 2.559, 13.818], ["Ru", 1.352, 0.056, 14.686], ["Ru", 1.352, 6.652, 14.805], ["Ru", 1.352, 4.237, 15.778], ["Ru", 0.0, 1.951, 15.979], ["Ru", 1.352, 8.313, 16.938], ["Ru", 0.0, 6.055, 17.106], ["Ru", 0.0, 3.575, 18.048], ["Ru", 1.352, 1.315, 18.255], ["Ru", 0.0, 7.691, 19.184], ["Ru", 1.352, 5.429, 19.365], ["Ru", 1.352, 2.961, 20.307], ["Ru", 0.0, 0.698, 20.504], ["Ru", 1.352, 7.066, 21.442], ["Ru", 0.0, 4.807, 21.618]], "upper_crystal": {"fills_the_heights_above_A": 22.099, "vectors_A": [[2.7041, 0.0, 0.0], [1.3521, 8.8405, 0.0], [0.0, 4.1101, 1.1291]], "atoms_A": [["Ru", 2.704, -0.529, 16.924], ["Ru", 1.352, 1.319, 18.241]]}}, "run_times": ["r²SCAN relaxation between two leads, in our DFT code (58 atoms): 13 s on one H200.", "r²SCAN relaxation of a bicrystal and its third vector, in our DFT code (132 atoms): 17 s on one H100.", "r²SCAN relaxation of a bicrystal and its third vector, in our DFT code (132 atoms): 54 s on 32 vCPUs (AMD EPYC).", "r²SCAN relaxation between two leads, in our DFT code, 2 runs (58 to 174 atoms): 202 to 550 s each on 32 vCPUs (AMD EPYC).", "r²SCAN transmission in our DFT code, 2 runs (86 to 258 atoms): 102 to 175 s each on one H100.", "PBEsol transmission in our DFT code, 2 runs (86 to 258 atoms): 104 to 157 s each on one H100.", "LAK transmission in our DFT code, 2 runs (86 to 258 atoms): 122 to 231 s each on one H100.", "r²SCAN transmission in our DFT code (86 atoms): 397 s on 32 vCPUs (AMD EPYC).", "PBEsol transmission in our DFT code (86 atoms): 585 s on 32 vCPUs (Intel Xeon).", "LAK transmission in our DFT code (86 atoms): 2,266 s on 32 vCPUs (AMD EPYC 9755).", "r²SCAN relaxation of a bicrystal and its third vector, in our DFT code, 2 runs (44 atoms): 81 to 160 s each on 16 vCPUs (AMD EPYC, Intel Xeon)."]}